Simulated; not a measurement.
{"formula": "Y3Ni2Ag", "space_group": "P4/mmm", "property": "electric field gradients and quadrupole couplings", "method": {"name": "r²SCAN", "program": "our DFT code", "known_error": "In our tests on 74 crystals, 83 quadrupole couplings of various elements lay typically 10% from the measured ones, and within 25% four times in five, though small ones can be far off."}, "notes": ["The gradients are for atoms at rest. Vzz is the tensor's principal value of largest size. A coupling is the size of eQVzz/h, for the isotope's tabulated quadrupole moment Q (Stone, IAEA, INDC(NDS)-0833, 2021). A site's number counts its element's sites in the structure's order.", "The gradient at Ni is less sure than the known error says. In our repeats of gradients over 0.3 × 10²¹ V/m² that passed our other checks, our DFT code's and VASP's sizes differed by over a quarter at 17 of 48 sites of Ni and 12 of 44 of Ir, against 4% of all others."], "caution": "Some of these results are doubtful; see the notes after them.", "values": {"sites": {"Y1": {"Vzz_1e21_V_per_m2": 2.0, "asymmetry": 0.0}, "Y2": {"Vzz_1e21_V_per_m2": -0.52, "asymmetry": 0.0}, "Ni": {"Vzz_1e21_V_per_m2": 0.28, "asymmetry": 0.0, "Vzz_axis": "along c", "isotope": "61Ni", "quadrupole_coupling_size_MHz": 1.09, "highest_NQR_line_MHz": 0.544}, "Ag": {"Vzz_1e21_V_per_m2": -0.49, "asymmetry": 0.0}}}, "structure": {"cell": {"a": 3.422, "c": 10.579}, "sites": [["Y", "1a", 0, 0, 0], ["Y", "2g", 0, 0, 0.3124], ["Ni", "2h", 0.5, 0.5, 0.1593], ["Ag", "1d", 0.5, 0.5, 0.5]], "relaxed_in": "r²SCAN", "starting_structure": "a calculated one from the Alexandria database"}, "ground_state": {"method": "r²SCAN", "program": "our DFT code", "energy_above_hull_meV_per_atom": 43, "magnetic_order": "none"}, "notes_on_the_results": {"notes": ["At Ni, a coarser mesh of k-points changes the gradient by 18%.", "By Löwdin's projections, Ni's d orbitals hold 8.89 electrons, and dxy + dx²−y² − (dxz + dyz)/2 − dz² is +0.01, with z along the axis of Vzz. These counts move charge from anions to cations, so they compare only between sites with like neighbours, and to about 0.03 electron. A positive imbalance makes Vzz more positive, but uneven p orbitals, which aren't counted, often outweigh it.", "At Y1, Y2 and Ag, a coarser mesh of k-points may change the gradient by up to a quarter, or by 0.04 × 10²¹ V/m² where it is small."]}, "run_times": {"this_property": ["Our DFT code, r²SCAN single point with electric field gradients (6 atoms, 3,240 k-points): 13 s on 16 vCPUs (AMD EPYC).", "Our DFT code, r²SCAN single point with electric field gradients (6 atoms, 1,536 k-points): 20 s on 4 vCPUs (AMD EPYC).", "Our DFT code, r²SCAN single point (6 atoms, 726 k-points): 18 s on 4 vCPUs (AMD EPYC).", "Together these used 6.0 vCPU-minutes."]}}